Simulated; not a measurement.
{"formula": "In3Se", "space_group": "Imm2", "property": "electric field gradients and quadrupole couplings", "method": {"name": "r²SCAN+rVV10", "program": "dft", "known_error": "In our tests on 74 crystals, 83 quadrupole couplings of various elements lay typically 10% from the measured ones, and within 25% four times in five, though small ones can be far off."}, "notes": ["The gradients are for atoms at rest. Vzz is the tensor's principal value of largest size. A coupling is the size of eQVzz/h, for the isotope's tabulated quadrupole moment Q (Stone, IAEA, INDC(NDS)-0833, 2021). A site's number counts its element's sites in the structure's order.", "Spin–orbit coupling is left out, which can move the gradients at and beside In. In our tests it moved some heavy elements' by next to nothing, and Bi's in Bi₂Se₃ by over half."], "caution": "Some of these results are doubtful; see the notes after them.", "values": {"sites": {"In1": {"Vzz_1e21_V_per_m2": 1.92, "asymmetry": 0.94, "Vzz_axis": "along a", "isotope": "115In", "quadrupole_coupling_size_MHz": 35.8, "highest_NQR_line_MHz": 5.52}, "In2": {"Vzz_1e21_V_per_m2": -8.88, "asymmetry": 0.58, "Vzz_axis": "at 89° to its shortest bond (to Se)", "isotope": "115In", "quadrupole_coupling_size_MHz": 166, "highest_NQR_line_MHz": 26.9}, "Se": {"Vzz_1e21_V_per_m2": 8.53, "asymmetry": 0.76}}}, "structure": {"cell": {"a": 4.119, "b": 11.275, "c": 4.587}, "sites": [["In", "2a", 0, 0, 0], ["In", "4d", 0, 0.2561, 0.2172], ["Se", "2b", 0, 0.5, 0.0657]], "relaxed_in": "r²SCAN+rVV10", "starting_structure": "a calculated one from the Alexandria database"}, "ground_state": {"method": "r²SCAN+rVV10", "program": "dft", "energy_above_hull_meV_per_atom": 84, "magnetic_order": "none"}, "notes_on_the_results": {"notes": ["By Löwdin's projections, In1's p orbital along the axis of Vzz holds 0.43 electrons, and the two across it 0.49 each on average; In2's p orbital along the axis of Vzz holds 0.67 electrons, and the two across it 0.53 each on average. These counts move charge from anions to cations, so they compare only between sites with like neighbours, and to about 0.03 electron. In our tests an imbalance of under 0.2 electron followed the gradient poorly.", "At Se, a coarser mesh of k-points may change the gradient by up to a quarter, or by 0.04 × 10²¹ V/m² where it is small.", "Where the asymmetry is near 1, Vzz's sign and axis say little.", "The remaining notes are on the crystal's structure and ground state.", "The crystal's relaxation moved far from the starting structure."]}, "run_times": {"this_property": ["r²SCAN+rVV10 single point with electric field gradients, 2 runs (4 atoms): 22 s (10,240 k-points) and 22 s (3,840 k-points) on 16 vCPUs.", "r²SCAN+rVV10 single point (4 atoms, 1,944 k-points): 12 s on 16 vCPUs (AMD EPYC).", "Together these used 15 vCPU-minutes."]}}